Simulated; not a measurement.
{"formula": "MnCo2InC", "space_group": "P4/mmm", "property": "optical response and colour of a metal", "method": {"name": "r²SCAN", "program": "dft", "known_error": "In our tests on 21 metals, its reflectance near 633 nm missed the measured one by 4 percentage points in the median, but by 19 to 28 in copper, TiN and AuAl₂, and in an earlier test by 38 in VN."}, "notes": ["The spectrum is that of independent particles, without local fields or spin–orbit coupling. The free electrons' damping isn't calculated, but taken as 0.1 eV. The transitions between bands are smeared by 0.1 eV, and their lifetimes, which would smooth peaks and dips, are left out.", "A reflectance is a flat surface's at normal incidence, and the colour is that of its mirror reflection in daylight. They and ε are means over polarisations. The film is free-standing and has that mean ε, and the sunlight is AM1.5G. The sphere is far smaller than the wavelength, and a value for a range is a mean over photon energy.", "These are the figures of the magnetic order that is given, and can change much with that order. The plasma energy and colour can be far off if the moments are false. Its magnetic order, with its orbitals, has less symmetry than the structure, and so adds to any difference between polarisations. Domains, or warmth, would average that part out.", "The lowest plasmon is taken as the first energy at which ε₁ rises through zero with an ε₂ under 2, or under 5 if that zero is sharp. The strongest peak of energy loss can lie far higher. Over 8 eV ε₁ often grazes zero, so the plasmon can be many eV wide, and another zero could have counted. Its energy hasn't been tested against measurement.", "The remaining notes are on the crystal's structure and ground state.", "r²SCAN puts the magnetic metals Cr, Fe and Co too low in energy beside many of their compounds, so one that has been made can seem unstable, most of all where that element is among its competing phases.", "r²SCAN can give a metal moments that are too large, or that the real one lacks, and can choose the wrong order."], "caution": "The crystal's structure or ground state is in some doubt; see the notes after the results.", "values": {"unscreened_plasma_energy_of_free_electrons_eV": 1.84, "polarisation_of_plasmon_and_onset": "along c", "lowest_plasmon_eV": 15.78, "interband_onset_eV": null, "reflectance_percent": {"450 nm": 40, "550 nm": 46, "633 nm": 47, "650 nm": 48}, "permittivity_at_633_nm": {"ε1": 6.6, "ε2": 18}, "interband_ε2": {"0.5 eV": 44, "0.75 eV": 30, "1 eV": 22, "1.25 eV": 20, "1.5 eV": 17, "2 eV": 17, "3 eV": 12, "5 eV": 11}, "colour_CIELAB": {"L*": 73, "a*": -2, "b*": 5, "C*": 6}, "sunlight_absorbed_by_an_opaque_piece_percent": 52, "daylight_through_a_10_nm_film_percent": 27, "width_of_hyperbolic_range_eV": null, "absorption_of_a_small_sphere_in_water_um2_per_um3": {"400 to 700 nm": 13, "700 to 1350 nm": 5.1}, "mean_interband_ε2_from_800_to_2500_nm": 25}, "structure": {"cell": {"a": 3.916, "c": 3.938}, "sites": [["Mn", "1a", 0, 0, 0], ["Co", "2e", 0, 0.5, 0.5], ["In", "1c", 0.5, 0.5, 0], ["C", "1b", 0, 0, 0.5]], "relaxed_in": "r²SCAN", "starting_structure": "a calculated one from the Alexandria database"}, "ground_state": {"method": "r²SCAN", "program": "dft", "energy_above_hull_meV_per_atom": 140, "magnetic_order": "antiferromagnetic"}, "notes_on_the_results": {"notes": ["The free electrons' plasma energy is 1.84 eV (1.6 across c and 2.2 along c). The plasmon is given for light polarised along c, where the crystal conducts best. That polarisation's ε₁ first rises through zero at 0.62 eV, but with an ε₂ of 29 that is too damped to count as a plasmon. The lowest zero that is sharp, or has little loss, is the plasmon at 15.78 eV.", "For light polarised along c, the ε₂ of the transitions between bands is already over 1 at 0.3 eV, the lowest energy that is looked at, so no onset is given. A clear window, in which it stays under 1 just above the plasmon, is looked for only where the plasmon lies under 5 eV.", "At 633 nm, depending on the polarisation, it reflects 48% across c and 45% along c, a contrast of 4 points by the unrounded values.", "The absorption of a small sphere of it in water has no strong, clear peak between 0.5 and 5 eV, but rises to 43 μm² per μm³ by 5 eV. The sphere's plasmon needs ε₁ near −3.5 and a small ε₂.", "From 4.86 eV to 5.56 eV, ε₁ is negative for one polarisation and positive for another, and that is the widest of several such stretches. But to count as hyperbolic it has to be larger in size than ε₂ in both, and no such range is 0.05 eV wide. Within that stretch it comes nearest at 5.16 eV, where ε is −0.88 + 11i across c and 1.1 + 11i along c.", "The order of its spins splits polarisations that the structure makes alike, so its contrast between polarisations and any hyperbolic range may owe something to that order, and aren't given as values.", "The remaining notes are on the crystal's structure and ground state.", "In its magnetic order, a distortion strains the crystal by up to 1.9%, which is averaged out in the structure that is given."]}, "run_times": {"this_property": ["r²SCAN single point with independent-particle optics (10 atoms, 9×9×9 k-mesh, 137 bands, k·p interpolation between the k-points, spin-polarised): 2.6 min on 16 vCPUs (AMD EPYC)."]}}